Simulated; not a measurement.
{"formula": "MnPt2Zn", "space_group": "I4/mmm", "property": "optical response and colour of a metal", "method": {"name": "r²SCAN", "program": "dft", "known_error": "In our tests on 21 metals, its reflectance near 633 nm missed the measured one by 4 percentage points in the median, but by 19 to 28 in copper, TiN and AuAl₂, and in an earlier test by 38 in VN."}, "notes": ["The spectrum is that of independent particles, without local fields or spin–orbit coupling. The free electrons' damping isn't calculated, but taken as 0.1 eV. The transitions between bands are smeared by 0.1 eV, and their lifetimes, which would smooth peaks and dips, are left out.", "A reflectance is a flat surface's at normal incidence, and the colour is that of its mirror reflection in daylight. They and ε are means over polarisations. The film is free-standing and has that mean ε, and the sunlight is AM1.5G. The sphere is far smaller than the wavelength, and a value for a range is a mean over photon energy. The dip is the lowest clear local minimum from 390 to 750 nm, and its place is only rough.", "These are the figures of the magnetic order that is given, and can change much with that order. The plasma energy and colour can be far off if the moments are false.", "The lowest plasmon is taken as the first energy at which ε₁ rises through zero with an ε₂ under 2, or under 5 if that zero is sharp.", "The remaining notes are on the crystal's structure and ground state.", "r²SCAN can give a metal moments that are too large, or that the real one lacks, and can choose the wrong order."], "structure": {"cell": {"a": 4.033, "c": 7.105}, "sites": [["Mn", "2a", 0, 0, 0], ["Pt", "4d", 0, 0.5, 0.25], ["Zn", "2b", 0, 0, 0.5]], "relaxed_in": "r²SCAN", "starting_structure": "a calculated one from the Open Quantum Materials Database"}, "values": {"unscreened_plasma_energy_of_free_electrons_eV": 3.9, "least_unscreened_plasma_energy_over_polarisations_eV": 3.46, "polarisation_of_plasmon_and_onset": "along c", "lowest_plasmon_eV": null, "interband_onset_eV": null, "reflectance_percent": {"450 nm": 60, "550 nm": 60, "633 nm": 58, "650 nm": 59}, "permittivity_at_633_nm": {"ε1": 2.1, "ε2": 28}, "dip_in_reflectance": {"wavelength_nm": 620, "reflectance_percent": 58}, "interband_ε2": {"0.5 eV": 17, "0.75 eV": 21, "1 eV": 51, "1.25 eV": 52, "1.5 eV": 36, "2 eV": 28, "3 eV": 18, "5 eV": 8.0}, "colour_CIELAB": {"L*": 82, "a*": -1, "b*": -1, "C*": 1}, "sunlight_absorbed_by_an_opaque_piece_percent": 39, "daylight_through_a_10_nm_film_percent": 15, "width_of_hyperbolic_range_eV": 0.0, "absorption_of_a_small_sphere_in_water_um2_per_um3": {"400 to 700 nm": 11, "700 to 1350 nm": 3.3}, "mean_interband_ε2_from_800_to_2500_nm": 37}, "ground_state": {"method": "r²SCAN", "program": "dft", "energy_above_hull_meV_per_atom": 0, "magnetic_order": "antiferromagnetic"}, "notes_on_the_results": {"notes": ["The free electrons' plasma energy is 3.90 eV (3.5 across c and 4.6 along c). The plasmon is given for light polarised along c, where the crystal conducts best. That polarisation's ε₁ first rises through zero at 0.61 eV, but with an ε₂ of 25 that is too damped to count as a plasmon. That polarisation has no plasmon up to 24 eV.", "Up to 8 eV, the mean ε₂ of the transitions between bands has a local peak of 54 at 1.2 eV. For light polarised along c, the ε₂ of the transitions between bands is already over 1 at 0.3 eV, the lowest energy that is looked at, so no onset is given.", "At 633 nm, by axis, ε is 4.2 + 31i across c and −2.0 + 22i along c.", "The absorption of a small sphere of it in water has no strong, clear peak between 0.5 and 5 eV, but rises to 63 μm² per μm³ by 5 eV. The sphere's plasmon needs ε₁ near −3.5 and a small ε₂.", "From 1.25 eV to 1.99 eV, ε₁ is negative for one polarisation and positive for another, and that is the widest of several such stretches. But to count as hyperbolic it has to be larger in size than ε₂ in both, and no such range is 0.05 eV wide. Within that stretch it comes nearest at 1.72 eV, where ε is 5.7 + 31i across c and −5.8 + 31i along c."]}, "run_times": {"this_property": ["r²SCAN single point with independent-particle optics (8 atoms, 720 k-points, 180-point k-mesh for the optics, 131 bands, k·p interpolation between the k-points, spin-polarised): 2.6 min on 4 vCPUs (AMD EPYC)."]}}